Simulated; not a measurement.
{"step": "NH3* + Cl* → NH2* + HCl*", "face": "TaSi₂(10-12)", "about": "Part of a network of reactions for the thermal atomic layer deposition of TaSi2 on itself. The slab was cut from the crystal at rev-vdW-DF2's lattice (a = 4.800, c = 6.586 Å), and is 7.6 Å thick, with its lowest 52% of atoms held and Si outermost. In rev-vdW-DF2 it had the lowest surface energy of 24 endings of 6 low-index faces that aren't polar, each in its smallest cell, at chemical potentials midway between those of the film's equilibria with its two neighbouring solids. In rev-vdW-DF2's tests of this slab with Cl, CO and an adatom, a finer k-mesh than the energies' moved an energy of adsorption by up to 0.009 eV (0.6%), a wider cell (where the site was the same) by 0.01 eV (0.7%), and more held layers by 0.06 eV (3.8%), where the percentages are of those energies' mean size.", "method": "Plane-wave PAW DFT in our DFT code. rev-vdW-DF2 made the structures and vibrations, from starts that learned potentials proposed, and r²SCAN+rVV10, optB88-vdW and RPBE are single points on those structures. optB88-vdW is close kin to rev-vdW-DF2, so their agreement shows little, and RPBE has no dispersion, so it binds large fragments too weakly. A star marks what is adsorbed. Each fragment is alone in its cell on a clean face, where a film that grows is crowded and rough. Energies are electronic, with no zero-point energy unless they say so. The slab is Ta27Si60, with its lowest 45 atoms held, in a cell of 1.53 nm² by 22.5 Å, with a dipole correction. Its k-mesh is 2×2 shifted for structures and 3×3 shifted for energies, which are extrapolated from a Gaussian smearing of 0.2 eV. Each energy had a search for lower electronic states. rev-vdW-DF2's also tested for a magnet, and the other methods have spin only where it found one. Wavenumbers are with the slab held still, so by the reduced mass the stretch of a bond to one of its atoms is too low, by up to about half where that atom is much the lighter. Reactants and products are each at their lowest found, and apart, from runs that aren't among those timed here. Atoms count as bonded within 1.22 times the sum of their covalent radii plus 0.1 Å, and hollows of different stacking aren't told apart.", "search": "The learned potential PET-MAD began 18 scans and 40 guesses with the bonds half made, and refined the lowest, which it also tried at 24 other places. Another learned potential climbed from 32 copies of the lowest tops. DFT tried 4 of the lowest paths, and a lower one may exist. Moves between sites and conformers are taken to be faster than the step. One calculator jumped between all these structures, which is the likely cause of any warning on its trajectory's energy.", "known_errors": ["Against 15 barriers of small molecules on Ru, Rh, Ir and NiAl, derived from measurements (three are those of functionals that match molecular beams, one of them RPBE), the mean absolute error was 0.41 eV (46% of the mean size) in rev-vdW-DF2, 0.50 (55%) in r²SCAN+rVV10, 0.35 (39%) in optB88-vdW and 0.16 (18%) in RPBE. On average rev-vdW-DF2 put the 7 from the gas 0.56 eV (77%) too low, the 5 splittings on the surface 0.29 eV (31%) too low and the 3 recombinations 0.28 eV (22%) too high. In rev-vdW-DF2, 29 differences between them of over 0.2 eV (0.87 on average) were 58% off, and 86% had the right sign. So rev-vdW-DF2 missed our pass mark (0.2 eV and 25%, with differences under 50% off and 85% right in sign). RPBE met it. Trends between faces are barely tested. No measured case had a halogen, a precursor or a large ligand, or was on Mo or a silicide.", "A random 162 steps were searched again on PET-MAD alone, about three times as hard and from another seed. In rev-vdW-DF2 its top was over 0.1 eV lower (about 14% of a typical barrier) in 24, and that much higher in 11. Only 10 of the lower ones were converged saddles that lead to the products, and those were at most 0.5 eV lower.", "As a test of the program alone, VASP made r²SCAN+rVV10 single points on the same structures for 1099 steps of smaller fragments without spin. Its barriers differed from our DFT code's by a mean 0.004 eV (0.6% of their mean size), and by at most 0.03."], "outcome": "The top is a saddle that was converged on DFT's forces, with a negative curvature along its mode. DFT relaxations from its two sides gave the structures before and after it. Those could stop at 0.05 eV/Å, so either may be a shelf and no true minimum.", "top_above_the_reactants_eV": {"rev-vdW-DF2": 1.31, "r²SCAN+rVV10": 1.41, "optB88-vdW": 1.25, "RPBE": 1.18, "range": "0.23 eV, 18% of their mean size (0.16 eV without RPBE)"}, "reaction_energy_eV": {"rev-vdW-DF2": 0.76, "r²SCAN+rVV10": 0.84, "optB88-vdW": 0.72, "RPBE": 0.63, "range": "0.21 eV, 28% of their mean size (0.12 eV without RPBE)", "signs": "agree"}, "rates": {"about": "By transition-state theory, at kT/h over the highest in free energy of the top and the two sides, with no tunnelling, diffusion or count of equivalent paths. Where two fragments meet, a constant is per site, and is to be multiplied by both coverages. The adsorbate's atoms vibrate harmonically on a rigid slab, with imaginary modes and those under 50 cm⁻¹ raised to that, which understates the entropy of what is loosely bound.", "°C": [200, 300, 400], "forward": {"rev-vdW-DF2_zero_point_change_to_the_top_eV": -0.17, "rev-vdW-DF2_prefactor_over_the_top_at_300_°C_per_s": "2.1e+13", "log10_rate_constant_per_s": {"rev-vdW-DF2": [1.1, 3.3, 4.8], "r²SCAN+rVV10": [0.0, 2.4, 4.0], "optB88-vdW": [1.7, 3.8, 5.2], "RPBE": [2.5, 4.4, 5.8], "range": [2.5, 2.0, 1.8], "range_without_RPBE": [1.7, 1.4, 1.2]}}, "backward": {"rev-vdW-DF2_zero_point_change_to_the_top_eV": -0.02, "rev-vdW-DF2_prefactor_over_the_top_at_300_°C_per_s": "2.0e+12", "log10_rate_constant_per_s": {"rev-vdW-DF2": [6.7, 7.7, 8.4], "r²SCAN+rVV10": [6.4, 7.4, 8.1], "optB88-vdW": [6.9, 7.9, 8.5], "RPBE": [6.8, 7.7, 8.4], "range": [0.5, 0.5, 0.4], "range_without_RPBE": [0.5, 0.5, 0.4]}}}, "in_rev-vdW-DF2": {"apart": {"NH3*": "N to 1 Ta", "Cl*": "Cl to 1 Si and 1 Ta", "HCl*": "no bond to the slab", "NH2*": "N to 1 Si and 1 Ta"}, "along_the_path": {"before": {"eV_against_the_top_on_the_structures_mesh": -1.06, "parting_N1–H2_Å": 1.04, "forming_H2–Cl5_Å": 2.32, "bonded": "N to 1 Si; Cl to 1 Si"}, "top": {"eV_against_the_top_on_the_structures_mesh": 0.0, "parting_N1–H2_Å": 1.76, "forming_H2–Cl5_Å": 1.36, "bonded": "N to 1 Si"}, "after": {"eV_against_the_top_on_the_structures_mesh": -0.54, "parting_N1–H2_Å": 4.27, "forming_H2–Cl5_Å": 1.32, "bonded": "N to 1 Si and 1 Ta"}}, "at_the_top": {"bonds_to_the_slab_Å": {"N1–Si(s)": [1.8]}, "own_bonds_Å": {"N1–H3": 1.03, "N1–H4": 1.02, "H2–Cl5": 1.36}, "bader_charge_e": -0.76, "bader_charges_e": {"N1": -1.45, "H2": 0.35, "H3": 0.38, "H4": 0.39, "Cl5": -0.42}, "work_function_eV": {"clean": 4.94, "with_it": 4.98}, "largest_move_of_a_slab_atom_Å": 0.15, "wavenumbers_cm-1": "124i 25 66 84 160 354 488 580 729 769 821 1480 1995 3325 3432", "structure_Å": "N1 0.00 0.00 1.15; H2 -0.33 1.47 2.06; H3 -0.95 -0.39 1.17; H4 0.63 -0.55 1.73; Cl5 -0.64 2.62 2.70; Si(s) 0.64 0.64 -0.41"}}, "run_times": ["a search for a fragment's poses with the learned potential PET-MAD (91 atoms): 126 s on 16 vCPUs (AMD EPYC).", "a search for a step's saddles with the learned potential PET-MAD (92 atoms): 3,049 s on 16 vCPUs (Intel Xeon).", "rev-vdW-DF2 search for a saddle and its ends in our DFT code, with the learned potential PET-MAD choosing the steps, 2 runs (92 atoms): 777 to 1,426 s each on 16 vCPUs (Intel Xeon).", "rev-vdW-DF2 relaxation of a slab in our DFT code (87 atoms): 36 s on 16 vCPUs (AMD EPYC).", "rev-vdW-DF2 single point on a slab in our DFT code, with a search for lower electronic states, 3 runs (87 to 92 atoms): 24 to 282 s each on 16 vCPUs (AMD EPYC).", "r²SCAN+rVV10 single point on a slab in our DFT code, with a search for lower electronic states, 2 runs (87 to 92 atoms): 109 to 254 s each on 16 vCPUs (AMD EPYC, Intel Xeon).", "optB88-vdW single point on a slab in our DFT code, with a search for lower electronic states, 2 runs (87 to 92 atoms): 45 to 92 s each on 16 vCPUs (AMD EPYC).", "RPBE single point on a slab in our DFT code, with a search for lower electronic states, 2 runs (87 to 92 atoms): 39 to 47 s each on 16 vCPUs (AMD EPYC).", "searches for saddles and their ends with a learned potential, and not DFT (92 atoms): 25 s on one shared H100.", "rev-vdW-DF2 force constants of an adsorbate by finite differences in our DFT code (92 atoms): 671 s on 16 vCPUs (AMD EPYC)."]}